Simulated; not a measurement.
{"formula": "La3CuSiS7", "space_group": "P6_3", "property": "surface energy and band edges", "of": {"face": "(1 0 -1 0)", "termination": "S, with S at 0.57 Å and La at 1.05 Å beneath it as cut"}, "method": {"name": "r²SCAN on a slab, with HSE06 for the band edges that are marked so", "program": "dft", "known_error": "In our tests on ten faces, ionisation energies were on average 0.4 eV off in HSE06 and 0.8 in r²SCAN, and up to 1.1 and 1.7 too low (MgO), and seven faces' affinities 0.3 and 0.4 eV off on average, and up to 0.9 and 1.2; the surface energy is untested."}, "notes": ["The cut breaks 13.2 La–S (2.93 to 3.13 Å) bonds per nm², for the two new faces together.", "The slab is bare and stoichiometric. A learned potential (PET-OMat) chose its cut and starting positions, from which r²SCAN relaxed it, with its middle held. A reconstruction may have been missed.", "The remaining notes are on the crystal's structure and ground state.", "r²SCAN puts Cu's and Ag's filled d levels too high, so such a compound's gap is typically 0.6 to 1.1 eV too narrow, and can close."], "values": {"surface_energy_J_per_m2": 0.66, "ionisation_energy_eV": 5.59, "electron_affinity_eV": 3.57, "ionisation_energy_hse06_eV": 6.07, "electron_affinity_hse06_eV": 3.4, "gap_at_face_eV": 2.03, "tensile_surface_stress_averaged_over_directions_N_per_m": 0.6, "outer_atoms_move_out_from_slab_middle_A": {"S": -0.05}}, "structure": {"cell": {"a": 10.358, "c": 5.851}, "sites": [["La", "6c", 0.1233, 0.3568, 0], ["Cu", "2a", 0, 0, 0.0223], ["Si", "2b", "1/3", "2/3", 0.4138], ["S", "2b", "1/3", "2/3", 0.7732], ["S", "6c", 0.0843, 0.2466, 0.5135], ["S", "6c", 0.1161, 0.5899, 0.2752]], "relaxed_in": "r²SCAN", "starting_structure": "a calculated one from the Materials Project", "slab": {"atoms": 72, "thickness_A": 26.9, "surface_cell": {"a": 5.85, "b": 10.36, "gamma": 90.0}}}, "ground_state": {"method": "r²SCAN", "program": "dft", "energy_above_hull_meV_per_atom": 0, "magnetic_order": "none"}, "run_times": {"this_property": ["The learned potential PET-OMat, first guess at the structure, which DFT may not use (24 atoms): 8 s on 4 vCPUs (Intel Xeon).", "The learned potential PET-OMat, screening and relaxations of candidate slabs, 5 runs (at most 128 atoms): from 59 s (1 face) to 9.2 min (13 faces) on 16 vCPUs, summing to 14 min.", "r²SCAN relaxation in a fixed cell, 6 runs (cell with vacuum): from 34 s (48 atoms, 6 k-points, 5 steps) to 70 s (72 atoms, 3 k-points, 7 steps) on 16 vCPUs (AMD EPYC), summing to 5.4 min.", "r²SCAN single point, 21 runs: from 20 s (48 atoms, 6 k-points, cell with vacuum) to 14 min (120 atoms, 30 k-points, cell with vacuum) on 16 vCPUs (AMD EPYC), summing to 41 min.", "r²SCAN single point, 5 runs (24 atoms): from 15 s (20 k-points) to 67 s (40 k-points) on 4 vCPUs (AMD EPYC), summing to 3.2 min.", "r²SCAN single point (120 atoms, 25 k-points, cell with vacuum): 8.3 min on 32 vCPUs (AMD EPYC).", "r²SCAN single point with band energies, 3 runs (72 atoms, 8 k-points, bands at 18 k-points, cell with vacuum): 2.7 to 3.3 min each on 16 vCPUs (AMD EPYC), summing to 8.9 min.", "r²SCAN single point with band energies, 2 runs (24 atoms, bands at 1 k-point): 18 s (16 k-points) and 30 s (36 k-points) on 4 vCPUs (AMD EPYC).", "HSE06 single point with band energies (24 atoms, 36 k-points, bands at 2 k-points): 63 s on 32 vCPUs (Intel Xeon).", "HSE06 single point, 3 runs (48 atoms, cell with vacuum): from 16 min (3 k-points) to 38 min (6 k-points) on 16 vCPUs (AMD EPYC), summing to 73 min.", "Together these used 43 vCPU-hours.", "These runs were for 9 cuts of its faces together."]}}